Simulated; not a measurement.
{"series": "The coherent twin boundary on (1 1 1) in zinc-blende GaSb, by biaxial strain", "what_changes": "the biaxial strain", "about": "These values are gathered from the members' own records, and the series may have further members that aren't given here. A pair of members is compared in the methods that have both. The methods disagree on it if two put it in opposite orders, each by more than any stated margin, and it's otherwise too close to tell if one is within that margin. Signs are counted likewise. A percentage is null where the mean size is within the margin. Agreement between methods doesn't show that they're right.", "quantities": [{"quantity": "the fault's energy, in mJ/m²", "methods_and_checks": [{"for": ["−2% of biaxial strain", "+2% of biaxial strain"], "about": "r²SCAN relaxed a member in the DFT code, with plane waves and PAW, and any other functional is a single point on that structure, scaled to its own volume but for HSE06 and TASK. The strain lies in the fault's plane, and the crystal is free along the normal. Against measured intrinsic, I2 and single Shockley faults in 20 semiconductors, the median error was 10% (6 mJ/m²) in r²SCAN, 11% in HSE06, 18% in PBEsol and 29% in LDA. r²SCAN missed by a factor of 1.7 to 4.6 in ZnO, where it was low, and in GaN, InN, BeO, ZnS and ZnSe, where it was high. Other stackings' energies weren't checked. The effect of strain or of carriers hasn't been checked against measurements."}, {"for": ["none"], "about": "r²SCAN relaxed a member in the DFT code, with plane waves and PAW, and any other functional is a single point on that structure, scaled to its own volume but for HSE06 and TASK. Against measured intrinsic, I2 and single Shockley faults in 20 semiconductors, the median error was 10% (6 mJ/m²) in r²SCAN, 11% in HSE06, 18% in PBEsol and 29% in LDA. r²SCAN missed by a factor of 1.7 to 4.6 in ZnO, where it was low, and in GaN, InN, BeO, ZnS and ZnSe, where it was high. Other stackings' energies weren't checked."}], "members": [{"member": "−2% of biaxial strain", "r2SCAN": 16.6, "HSE06": 15.0, "PBEsol": 15.1, "LDA": 15.1}, {"member": "none", "r2SCAN": 22.8, "HSE06": 20.4, "PBEsol": 21.0, "LDA": 21.7}, {"member": "+2% of biaxial strain", "r2SCAN": 29.5, "HSE06": 26.0, "PBEsol": 27.4, "LDA": 28.8}], "agreement": {"margin": 2.0, "all methods": {"on_each_member's_sign": {"agree": 3, "disagree": 0}, "on_each_pair's_order": {"agree": 3, "disagree": 0}}, "HSE06 against r2SCAN": {"on_each_member's_sign": {"agree": 3, "disagree": 0}, "on_each_pair's_order": {"agree": 3, "disagree": 0}, "mean_difference": -2.5, "mean_absolute_difference_as_percent_of_the_mean_size": 10.9, "mean_absolute_difference_in_changes_between_members_as_percent_of_their_mean_size": 14.7}, "PBEsol against r2SCAN": {"on_each_member's_sign": {"agree": 3, "disagree": 0}, "on_each_pair's_order": {"agree": 3, "disagree": 0}, "mean_difference": -1.8, "mean_absolute_difference_as_percent_of_the_mean_size": 7.8, "mean_absolute_difference_in_changes_between_members_as_percent_of_their_mean_size": 4.7}, "LDA against r2SCAN": {"on_each_member's_sign": {"agree": 3, "disagree": 0}, "on_each_pair's_order": {"agree": 3, "disagree": 0}, "mean_difference": -1.1, "mean_absolute_difference_as_percent_of_the_mean_size": 4.8, "mean_absolute_difference_in_changes_between_members_as_percent_of_their_mean_size": 6.2}}}, {"quantity": "the narrowing of the gap in the repeated cell, in eV", "methods_and_checks": [{"for": ["−2% of biaxial strain", "+2% of biaxial strain"], "about": "Repeating the fault confines an edge that it doesn't bind, which lessens a narrowing or makes it negative. A lone fault has no such part. r²SCAN relaxed a member in the DFT code, with plane waves and PAW, and any other functional is a single point on that structure, scaled to its own volume but for HSE06 and TASK. Against 12 measured falls of an exciton's energy at stacking faults, HSE06's narrowing had a median error of 23% (0.03 eV). It was within 15% for six of seven faults in 4H-SiC and 78% too large for the (4,1) fault, and 31 to 52% too small in GaN, ZnO and GaAs. Other boundaries' levels weren't checked. Cells half as long again moved five narrowings by 0.02 eV (14%) on average, and more than doubled 3C-SiC's, which is polar. The effect of strain or of carriers hasn't been checked against measurements."}, {"for": ["none"], "about": "Repeating the fault confines an edge that it doesn't bind, which lessens a narrowing or makes it negative. A lone fault has no such part. r²SCAN relaxed a member in the DFT code, with plane waves and PAW, and any other functional is a single point on that structure, scaled to its own volume but for HSE06 and TASK. Against 12 measured falls of an exciton's energy at stacking faults, HSE06's narrowing had a median error of 23% (0.03 eV). It was within 15% for six of seven faults in 4H-SiC and 78% too large for the (4,1) fault, and 31 to 52% too small in GaN, ZnO and GaAs. Other boundaries' levels weren't checked. Cells half as long again moved five narrowings by 0.02 eV (14%) on average, and more than doubled 3C-SiC's, which is polar."}], "members": [{"member": "−2% of biaxial strain", "HSE06": -0.008, "r2SCAN": 0.003, "TASK": 0.003}, {"member": "none", "HSE06": -0.006, "r2SCAN": 0.003, "TASK": 0.002}, {"member": "+2% of biaxial strain", "HSE06": -0.005, "r2SCAN": 0.051, "TASK": -0.005}], "agreement": {"margin": 0.01, "all methods": {"on_each_member's_sign": {"agree": 0, "disagree": 0, "too_close_to_tell": 3}, "on_each_pair's_order": {"agree": 0, "disagree": 0, "too_close_to_tell": 3}}, "r2SCAN against HSE06": {"on_each_member's_sign": {"agree": 0, "disagree": 0, "too_close_to_tell": 3}, "on_each_pair's_order": {"agree": 0, "disagree": 0, "too_close_to_tell": 3}, "mean_difference": 0.0253, "mean_absolute_difference_as_percent_of_the_mean_size": null, "mean_absolute_difference_in_changes_between_members_as_percent_of_their_mean_size": null}, "TASK against HSE06": {"on_each_member's_sign": {"agree": 0, "disagree": 0, "too_close_to_tell": 3}, "on_each_pair's_order": {"agree": 0, "disagree": 0, "too_close_to_tell": 3}, "mean_difference": 0.00633, "mean_absolute_difference_as_percent_of_the_mean_size": null, "mean_absolute_difference_in_changes_between_members_as_percent_of_their_mean_size": null}}}]}